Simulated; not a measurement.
{"formula": "Sr2AgF8", "space_group": "Immm", "property": "phonon spectrum", "method": {"name": "harmonic phonons by finite displacements in r²SCAN", "program": "The DFT code for the forces and phonopy 4.13 for the interpolation, with our own scripts for the force constants and sums", "known_error": "In our tests of r²SCAN on magnetic insulators, mostly with a U, the highest optical frequency at Γ, without any longitudinal shift, was typically 1% from the measured one and at worst 35% (17 crystals), and the entropy, which lacks the spins' part, up to 22% too low (4)."}, "notes": ["The force constants are from frozen waves at 6 distinct wavevectors, on a superlattice that is at least 8 Å across.", "Its magnetic state has less symmetry than its space group, as has any distortion that comes with it, which can split modes, and where it makes two kinds of one named point, the softer is listed.", "The LO–TO splitting is from Born charges and ε∞ found by perturbation theory with PBEsol, on the crystal as relaxed in PBEsol, so the longitudinal modes and the highest frequency are less sure than the rest.", "The optical frequencies at Γ are without the shift of the longitudinal modes.", "On a superlattice under 10 Å across the displacements may be off by 5% or more, since it has few of the long waves on which they rest.", "The sums over the modes are given whether or not the crystal survives to each temperature, and leave out anharmonicity, thermal expansion and the spins' part.", "An instability between the calculated wavevectors could be missed, as could a weak one to a uniform strain.", "The Debye temperature is that of a Debye spectrum with the same mean frequency, and can lie far from the usual one, which rests on the sound waves.", "The dispersion's lines are in the reciprocal axes of the conventional cell, and run from Γ up to the wave that doubles the primitive cell. A point with * is interpolated, which is least sure for the lowest branches, and can make a real mode imaginary. At ζ = 0 the longitudinal modes have their shift for that direction. On a superlattice under 10 Å across, a low mode with * can be off by half or more, as one was in our test of HfVGe. The moments make some equivalent directions unlike. Each line is only one of those, and its indices don't say which.", "Wavevectors q are in the reciprocal axes of the conventional cell.", "The remaining notes are on the crystal's structure and ground state.", "Where the moments lie on non-metals, the gap in r²SCAN can be far narrower than a hybrid functional's.", "r²SCAN can choose the wrong magnetic order, or give one to a crystal that really has none."], "structure": {"cell": {"a": 4.442, "b": 5.129, "c": 12.724}, "sites": [["Ag", "2a", 0, 0, 0], ["Sr", "4i", 0, 0, 0.3171], ["F", "4h", 0, 0.1942, 0.5], ["F", "4j", 0.5, 0, 0.2148], ["F", "8l", 0, 0.2471, 0.1154]], "relaxed_in": "r²SCAN", "starting_structure": "a calculated one from the Alexandria database"}, "values": {"has_imaginary_modes": false, "highest_frequency_cm-1": 609, "optical_frequencies_at_gamma_cm-1": [75, 77, 86, 96, 119, 122, 137, 137, 147, 172, 176, 204, 216, 219, 229, 238, 241, 255, 258, 260, 266, 271, 283, 317, 325, 366, 456, 507, 560, 591], "highest_longitudinal_frequency_at_gamma_cm-1": 601, "frequencies_at_zone_boundary_cm-1": {"q = (0, 1/2, 1/2)": [52, 71, 79, 88, 96, 103, 108, 120, 130, 148, 157, 162, 164, 175, 216, 218, 220, 241, 245, 251, 260, 262, 266, 268, 278, 297, 300, 313, 366, 480, 490, 563, 592], "q = (0, 0, 1)": [59, 59, 71, 74, 76, 77, 85, 102, 123, 128, 139, 147, 169, 176, 187, 202, 222, 232, 255, 257, 257, 257, 261, 286, 287, 307, 319, 324, 369, 452, 505, 562, 609], "q = (1/2, 0, 1/2)": [70, 76, 76, 94, 98, 105, 107, 113, 122, 142, 150, 154, 167, 173, 180, 189, 217, 224, 230, 232, 240, 250, 262, 299, 303, 308, 321, 331, 377, 455, 503, 561, 589], "q = (1/2, 1/2, 0)": [73, 89, 96, 99, 103, 108, 125, 134, 146, 150, 152, 162, 177, 180, 187, 201, 214, 216, 223, 237, 243, 259, 280, 287, 298, 299, 307, 329, 364, 481, 482, 563, 583]}, "dispersion_cm-1": {"(ζ, 0, 0)": {"ζ = 0": [0, 0, 0, 75, 77, 86, 108, 119, 122, 137, 137, 147, 176, 177, 204, 219, 229, 238, 241, 241, 255, 258, 260, 265, 271, 283, 322, 325, 366, 456, 507, 560, 591], "ζ = 1/2*": [69, 73, 77, 96, 98, 103, 112, 118, 119, 142, 144, 159, 167, 177, 181, 185, 217, 223, 226, 230, 247, 248, 263, 299, 304, 308, 316, 334, 377, 455, 503, 561, 589], "ζ = 1": [59, 59, 71, 74, 76, 77, 85, 102, 123, 128, 139, 147, 169, 176, 187, 202, 222, 232, 255, 257, 257, 257, 261, 286, 287, 307, 319, 324, 369, 452, 505, 562, 609]}, "(0, ζ, 0)": {"ζ = 0": [0, 0, 0, 75, 77, 86, 96, 122, 128, 137, 137, 147, 172, 176, 216, 219, 224, 238, 241, 250, 255, 258, 260, 265, 271, 283, 317, 325, 366, 456, 507, 566, 591], "ζ = 1/2*": [49, 68, 83, 87, 90, 106, 111, 119, 127, 144, 157, 164, 167, 175, 215, 222, 222, 228, 242, 257, 260, 266, 268, 277, 280, 282, 303, 313, 365, 481, 488, 564, 592], "ζ = 1": [59, 59, 71, 74, 76, 77, 85, 102, 123, 128, 139, 147, 169, 176, 187, 202, 222, 232, 255, 257, 257, 257, 261, 286, 287, 307, 319, 324, 369, 452, 505, 562, 609]}, "(0, 0, ζ)": {"ζ = 0": [0, 0, 0, 75, 77, 86, 96, 119, 122, 137, 147, 150, 172, 176, 204, 216, 219, 229, 238, 255, 258, 260, 265, 270, 283, 312, 317, 325, 366, 456, 507, 560, 601], "ζ = 1/2*": [31, 40, 49, 75, 82, 85, 88, 105, 124, 137, 144, 145, 170, 182, 192, 204, 219, 235, 249, 255, 257, 261, 262, 278, 285, 312, 318, 324, 368, 454, 506, 561, 605], "ζ = 1": [59, 59, 71, 74, 76, 77, 85, 102, 123, 128, 139, 147, 169, 176, 187, 202, 222, 232, 255, 257, 257, 257, 261, 286, 287, 307, 319, 324, 369, 452, 505, 562, 609]}}, "density_of_states": {"bin_width_cm-1": 40, "percent_of_modes": [1, 7, 16, 13, 9, 15, 12, 12, 2, 3, 0, 2, 4, 0, 6, 0]}, "mean_frequency_cm-1": 234, "mean_frequency_by_element_cm-1": {"Ag": 202, "Sr": 126, "F": 266}, "debye_temperature_of_the_mean_frequency_K": 450, "widest_gap_cm-1": 75, "branch_groups": [{"branches": 28, "range_cm-1": [0, 334], "kinetic_energy_percent": {"F": 70, "Sr": 21}}, {"branches": 1, "range_cm-1": [364, 377], "kinetic_energy_percent": {"F": 98}}, {"branches": 2, "range_cm-1": [452, 507], "kinetic_energy_percent": {"F": 100}}, {"branches": 2, "range_cm-1": [560, 609], "kinetic_energy_percent": {"F": 76, "Ag": 24}}], "zero_point_energy_meV_per_atom": 43.6, "vibrational_free_energy_meV_per_atom": {"50 K": 43, "100 K": 41, "200 K": 26, "298 K": 2, "600 K": -113, "1000 K": -324}, "vibrational_entropy_J_per_K_mol_atoms": {"50 K": 2.4, "100 K": 8.3, "200 K": 19.5, "298 K": 27.8, "600 K": 44.0, "1000 K": 56.5}, "isochoric_heat_capacity_J_per_K_mol_atoms": {"50 K": 5.1, "100 K": 12.3, "200 K": 19.4, "298 K": 22.0, "600 K": 24.1, "1000 K": 24.6}, "isochoric_specific_heat_at_298_K_J_per_g_K": 0.555, "mean_on_site_force_constant_N_per_m": {"Ag": 461, "Sr": 94, "F": 98}, "rms_displacement_along_one_axis_at_298_K_Å": {"Ag": 0.088, "Sr": 0.095, "F": 0.122}, "rms_displacement_along_one_axis_at_0_K_Å": {"Ag": 0.037, "Sr": 0.042, "F": 0.067}, "rms_displacement_by_axis_at_298_K_Å": {"Ag": {"a": 0.102, "b": 0.077, "c": 0.082}, "Sr": {"a": 0.096, "b": 0.093, "c": 0.096}, "F": {"a": 0.125, "b": 0.128, "c": 0.111}}}, "ground_state": {"method": "r²SCAN", "program": "dft", "energy_above_hull_meV_per_atom": 40, "magnetic_order": "antiferromagnetic"}, "notes_on_the_results": {"notes": ["The zone's boundary is listed only where a wave doubles the cell. The softest mode there has 48% of its kinetic energy on Ag and 46% on F, and moves the atoms mostly along a.", "The forces are those of its calculated antiferromagnetic order at 0 K."]}, "run_times": {"this_property": ["r²SCAN single point, 90 runs (spin-polarised): from 17 s (22 atoms, 96 k-points) to 3.8 min (44 atoms, 48 k-points) on 16 vCPUs, summing to 1.8 h.", "PBEsol single point (22 atoms, 36 k-points, spin-polarised): 18 s on 4 vCPUs (Intel Xeon).", "PBEsol single point, 2 runs (22 atoms, spin-polarised): 9 s (120 k-points) and 29 s (192 k-points) on 16 vCPUs.", "PBEsol relaxation (22 atoms, 72 k-points, spin-polarised, 7 steps): 22 s on 16 vCPUs (Intel Xeon).", "PBEsol single point with band energies, 2 runs (22 atoms, 120 k-points, spin-polarised): 33 s (bands at 55 k-points) and 47 s (bands at 157 k-points) on 16 vCPUs.", "PBEsol DFPT permittivity and Born charges with their ground state (22 atoms, 120 k-points, further k-points of its own for the field's response, spin-polarised): 3.0 min on 16 vCPUs (Intel Xeon).", "phonopy, phonon spectrum and thermal properties from given force constants (11 atoms): 6 s on 4 vCPUs (AMD EPYC).", "phonopy, phonon density of states from given force constants (11 atoms): 4 s on 4 vCPUs (AMD EPYC).", "phonopy, phonon dispersion from given force constants (11 atoms): 2 s on 4 vCPUs (AMD EPYC).", "Together these used 30 vCPU-hours."]}}